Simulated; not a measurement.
{"formula": "UCoAl", "space_group": "P-62m", "property": "optical response and colour of a metal", "method": {"name": "r²SCAN", "program": "dft", "known_error": "In our tests on 21 metals, its reflectance near 633 nm missed the measured one by 4 percentage points in the median, but by 19 to 28 in copper, TiN and AuAl₂, and in an earlier test by 38 in VN."}, "notes": ["The spectrum is that of independent particles, without local fields or spin–orbit coupling. The free electrons' damping isn't calculated, but taken as 0.1 eV. The transitions between bands are smeared by 0.1 eV, and their lifetimes, which would smooth peaks and dips, are left out.", "A reflectance is a flat surface's at normal incidence, and the colour is that of its mirror reflection in daylight. They and ε are means over polarisations. The film is free-standing and has that mean ε, and the sunlight is AM1.5G. The sphere is far smaller than the wavelength, and a value for a range is a mean over photon energy.", "These are the figures of the magnetic order that is given, and can change much with that order. The plasma energy and colour can be far off if the moments are false. Correlation, which makes the electrons of a narrow f band heavier, is left out, so the real plasma energies are probably lower. r²SCAN misplaces the f levels of uranium, so the transitions from or to them are unreliable.", "The lowest plasmon is taken as the first energy at which ε₁ rises through zero with an ε₂ under 2, or under 5 if that zero is sharp. The strongest peak of energy loss can lie far higher. Over 8 eV ε₁ often grazes zero, so the plasmon can be many eV wide, and another zero could have counted. Its energy hasn't been tested against measurement.", "The remaining notes are on the crystal's structure and ground state.", "r²SCAN puts the magnetic metals Cr, Fe and Co too low in energy beside many of their compounds, so one that has been made can seem unstable, most of all where that element is among its competing phases.", "A partly filled 5f shell has several states in r²SCAN, and a calculation can end in one that is up to 0.1 eV per atom above the lowest, with another gap and another ranking of the magnetic orders. In our tests, r²SCAN's volumes for metals with moments on uranium ran from 4% too small to 7% too large.", "DFT can miss strong correlation in the 5f bands of uranium, so the real states at the Fermi level may be quite different.", "r²SCAN can give a metal moments that are too large, or that the real one lacks, and can choose the wrong order."], "caution": "The crystal's structure or ground state is in some doubt; see the notes after the results.", "values": {"unscreened_plasma_energy_of_free_electrons_eV": 2.6, "least_unscreened_plasma_energy_over_polarisations_eV": 2.01, "polarisation_of_plasmon_and_onset": "along c", "lowest_plasmon_eV": 16.19, "interband_onset_eV": null, "reflectance_percent": {"450 nm": 55, "550 nm": 56, "633 nm": 59, "650 nm": 59}, "permittivity_at_633_nm": {"ε1": 1.5, "ε2": 29}, "interband_ε2": {"0.5 eV": 58, "0.75 eV": 42, "1 eV": 34, "1.25 eV": 41, "1.5 eV": 35, "2 eV": 29, "3 eV": 19, "5 eV": 9.5}, "colour_CIELAB": {"L*": 80, "a*": 1, "b*": 2, "C*": 2}, "sunlight_absorbed_by_an_opaque_piece_percent": 41, "daylight_through_a_10_nm_film_percent": 17, "width_of_hyperbolic_range_eV": 0.0, "absorption_of_a_small_sphere_in_water_um2_per_um3": {"400 to 700 nm": 11, "700 to 1350 nm": 3.4}, "mean_interband_ε2_from_800_to_2500_nm": 41}, "structure": {"cell": {"a": 6.622, "c": 3.977}, "sites": [["U", "3f", 0.4275, 0, 0], ["Co", "1a", 0, 0, 0], ["Co", "2d", "1/3", "2/3", 0.5], ["Al", "3g", 0.7676, 0, 0.5]], "relaxed_in": "r²SCAN", "starting_structure": "a calculated one from the Materials Project"}, "ground_state": {"method": "r²SCAN", "program": "dft", "energy_above_hull_meV_per_atom": 69, "magnetic_order": "ferrimagnetic"}, "notes_on_the_results": {"notes": ["The free electrons' plasma energy is 2.60 eV (2.0 across c and 3.5 along c). The plasmon is given for light polarised along c, where the crystal conducts best. That polarisation's ε₁ first rises through zero at 0.49 eV, but with an ε₂ of 55 that is too damped to count as a plasmon. The lowest zero that is sharp, or has little loss, is the plasmon at 16.19 eV.", "For light polarised along c, the ε₂ of the transitions between bands is already over 1 at 0.3 eV, the lowest energy that is looked at, so no onset is given. A clear window, in which it stays under 1 just above the plasmon, is looked for only where the plasmon lies under 5 eV.", "At 633 nm, depending on the polarisation, it reflects 58% across c and 61% along c, a contrast of 3 points.", "The absorption of a small sphere of it in water has no strong, clear peak between 0.5 and 5 eV, but rises to 56 μm² per μm³ by 5 eV. The sphere's plasmon needs ε₁ near −3.5 and a small ε₂.", "From 2.01 eV to 2.67 eV, ε₁ is negative for one polarisation and positive for another, and that is the widest of several such stretches. But to count as hyperbolic it has to be larger in size than ε₂ in both, and no such range is 0.05 eV wide. Within that stretch it comes nearest at 2.28 eV, where ε is 3.9 + 24i across c and −4.7 + 23i along c.", "The remaining notes are on the crystal's structure and ground state.", "The ground state's moments on uranium are the spins alone, without the orbital moments that spin–orbit coupling brings. The real moments on uranium, and their order, may be quite different, and in many such metals they vanish."]}, "run_times": {"this_property": ["r²SCAN single point with independent-particle optics (9 atoms, 832 k-points, 97 empty bands, spin-polarised): 67 min on 4 vCPUs (AMD EPYC)."]}}